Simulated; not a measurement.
{"formula": "KSi2P3", "space_group": "C2/c", "property": "the gap and the moments in a hybrid functional", "method": {"name": "a hybrid functional, starting from the crystal as relaxed in r²SCAN", "program": "dft", "settings": {"hybrid": "r2SCAN0"}, "run_in": "r²SCAN0", "as_run": ["The DFT code calculated the crystal as relaxed in r²SCAN, with no atom moved, in r²SCAN0, which has 25% exact exchange at every range, with the rest of exchange and correlation from r²SCAN."], "in_general": "Bands and any moments are made self-consistent in the hybrid from the ground state's magnetic order, with atoms held and without spin–orbit coupling. The less a crystal screens, the more exact exchange it needs. In our tests against 125 nonmagnetic solids' measured gaps, HSE06 was mostly nearer where PBE0 gave under 5 eV, which averaged 0.5 too wide. PBE0 was nearer above. Beyond 6.5 eV both fell short. The DFT code gives the levels and the moments, and our own scripts find the band edges among them."}, "notes": ["The DFT code calculated the crystal as relaxed in r²SCAN, with no atom moved, in r²SCAN0, which has 25% exact exchange at every range, with the rest of exchange and correlation from r²SCAN."], "values": {"band_gap_by_r²SCAN0_in_eV": 2.5}, "structure": {"cell": {"a": 10.17, "b": 10.169, "c": 21.15, "beta": 96.91}, "sites": [["K", "8f", 0.0791, 0.1877, 0.0678], ["K", "8f", 0.1703, 0.4371, 0.432], ["Si", "4e", 0, 0.0605, 0.25], ["Si", "4e", 0, 0.5643, 0.25], ["Si", "8f", 0.0311, 0.1876, 0.874], ["Si", "8f", 0.2191, 0.4376, 0.6265], ["Si", "8f", 0.2481, 0.1876, 0.75], ["P", "8f", 0.0786, 0.3129, 0.5637], ["P", "8f", 0.1019, 0.4306, 0.185], ["P", "8f", 0.1155, 0.0554, 0.6838], ["P", "8f", 0.1345, 0.1942, 0.3151], ["P", "8f", 0.1487, 0.3197, 0.8162], ["P", "8f", 0.1719, 0.0624, 0.9364]], "relaxed_in": "r²SCAN", "starting_structure": "a measured one from the Crystallography Open Database"}, "notes_on_the_results": {"notes": ["Band gap (r²SCAN0): 2.50 eV, indirect, from a point near k = (0.33, 0.33, 0) to Γ. At their nearest, the two edges' k-points lie 0.29 Å⁻¹ apart. The least direct gap is 2.59 eV, at Γ. r²SCAN's own gap is 1.23 eV, and its least direct gap is 1.33 eV. Here k is in the reciprocal axes of the conventional cell."]}, "run_times": {"this_calculation": ["r²SCAN0 single point with band energies (48 atoms, 9 k-points, bands at 6 k-points): 68 s on 32 vCPUs (AMD EPYC)."]}}